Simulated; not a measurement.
{"material": "amorphous SiO₂/largely crystalline HfO₂ with an oxide layer of C, at 10.9×10¹⁴ cations/cm²", "family": "thinner and thicker dipole layers between amorphous silica and largely crystalline hafnia", "design": {"dopant": "C", "codopant": null, "share": 50, "cations": 12}, "added_cations_1e14_per_cm2": {"C": 10.88}, "method": "Learned potentials made this structure. NEP89 quenched the two films, and PET-MAD relaxed them, and then, with every mass set to 25 u, melted the middle of the stack at 5000 K, held it at 3200 K for 4.5 ps, cooled it to 1400 K in 9 ps and then to 100 K, and relaxed it. r²SCAN at 500 eV (PAW, Γ point, dipole correction) then relaxed it for up to 12 steps, towards 0.12 eV/Å. Atoms tagged 0 stayed where the potentials put them, and those tagged 2 moved as one body. The undoped stacks' and crystalline oxides' values were calculated beforehand in the DFT code, with the same PAW files. A threshold shift is the vacuum step of a blank, which is the same stack with a layer of HfO₂, less this stack's. In trials with C alone, at eight cations a cell, no chain of bonds joined the silica to the hafnia in 12 of 16 cells. The shift of such a cell is that of two separate faces with the oxide between them, and not of a bonded gate stack. About half of the carbon was free CO₂. The blank's layer has as many cations as this one. What HSE06 adds to the blank is taken from a blank with eight. No cell was tested for whether bonds still join the silica to the hafnia.", "check_against_measurements": "At this dose the method failed its check. With La, Al and Y, mean shifts from the blank were 0.37 V off, where predicting no shift gives 0.29, though the three came out in the measured order. From the stack with no layer, which wasn't the check's zero, they were 0.20 V off. The measured values were interpolated or scaled from other doses, and the other elements and quantities are unchecked at this one. No measured shift was compared for C.", "limits": "There is no silicon channel, gate metal or fixed charge, and the layer was put at the interface by hand. The potentials have no explicit long-range electrostatics. PET-MAD's energies favour large dipoles more than r²SCAN's do, so it probably exaggerates differences between layers. The slab's free faces can set its gap. The melt's height is fixed by an assumed volume for each oxide, which the added thickness mostly repeats.", "note": "This is one small glass. Its step scatters from glass to glass by 0.6 to 1.2 V, depending on the layer, so only the mean of many is a prediction. A state's shares are as the DFT code divides it among the atoms, and another division would give other shares.", "zero_of_the_shifts": "The blank only adds HfO₂ to HfO₂, which should shift nothing, yet its vacuum step lies 0.41 ± 0.05 V from that of the stack with no layer, for an unknown cause. So the zero of these shifts is unsure by about that much, and those from the blank were mostly more negative than the measured ones.", "r2SCAN": {"vacuum_step_hafnia_less_silica_eV": -0.021, "slab_gap_eV": 3.861, "highest_filled_state_shares": {"O": 0.95, "Si": 0.0, "Hf": 0.05, "C": 0.0}, "lowest_empty_state_shares": {"O": 0.66, "Si": 0.33, "Hf": 0.0, "C": 0.01}, "threshold_shift_V": -1.825, "largest_force_left_eV_per_angstrom": 0.383, "dopants": {"C": {"effective_coordination_number": 2.07, "oxygen_bond_angstrom": 1.171, "share_of_its_oxygens_on_Si": 0.0, "share_of_its_oxygens_on_Hf": 0.16}}, "Si_O_Si_bridges": 48, "oxygens_on_one_Si": 0, "O_O_bonds": 0}, "structure_from_the_learned_potentials": {"cell_angstrom": [10.5, 10.5, 32.0], "elements": "O O Si O O O O Si Si O O Si O O O Si O O Si Si Si O O Si O O O Si O O Si Si O O O O O Si Si O O O Si Si O O Si O O Si O O O O O O O O O Si O Si Si O O O O Si Si O O Si O Hf O Hf O Hf Hf O O Hf Hf O O O O Hf O O O O O O O Hf O Hf O Hf O Hf O O Hf O O Hf O O O Hf O Hf O O O O O Hf O O O Hf O O O O Hf Hf O Hf Hf Hf O O O Hf O O O O O Hf O O C C O C C C O O O O O O O O C C O O O O O O C C O O O O C C O O C O", "tags": "011101000101001110010010000011001100010010101110111010100001101011110111112211121121222211222112111112122111222222221111121112121221121222211222111111111111111111111111111111111111", "positions_angstrom": [[2.293, 9.936, 7.067], [7.747, 0.512, 9.946], [5.098, 7.566, 11.891], [2.972, 5.447, 10.533], [10.026, 10.475, 7.272], [9.417, 6.93, 12.122], [7.614, 9.796, 5.963], [3.198, 8.731, 6.473], [0.568, 2.601, 8.54], [4.01, 1.331, 12.459], [9.346, 1.275, 5.175], [3.953, 0.013, 11.48], [1.461, 1.271, 8.548], [9.196, 4.045, 5.307], [5.71, 3.238, 12.254], [6.374, 6.066, 9.64], [6.657, 7.478, 12.461], [6.15, 9.936, 8.119], [1.002, 10.329, 7.966], [7.019, 3.798, 11.487], [3.392, 6.002, 7.349], [3.493, 7.612, 7.625], [7.65, 5.036, 12.335], [0.441, 7.893, 5.672], [5.853, 1.203, 6.157], [0.282, 7.858, 7.314], [1.754, 5.787, 7.415], [6.083, 5.442, 6.614], [7.768, 6.678, 10.207], [5.026, 0.3, 10.299], [0.398, 6.431, 8.124], [9.341, 2.633, 6.096], [6.428, 4.494, 10.117], [3.758, 2.965, 10.378], [2.081, 8.043, 5.4], [0.166, 2.857, 6.998], [4.703, 9.292, 5.991], [3.017, 4.163, 9.576], [6.062, 10.117, 6.502], [10.09, 9.16, 5.091], [3.204, 4.018, 12.701], [6.029, 2.026, 8.618], [2.89, 5.543, 12.139], [9.2, 10.286, 5.867], [0.774, 9.459, 9.3], [1.5, 3.748, 9.179], [0.868, 9.959, 10.832], [9.614, 5.577, 7.529], [10.138, 0.531, 11.148], [4.155, 2.877, 11.968], [9.714, 2.398, 9.397], [6.267, 6.156, 8.057], [4.053, 6.561, 12.651], [4.55, 5.86, 6.148], [2.382, 10.489, 11.085], [10.116, 6.56, 5.16], [7.469, 5.895, 5.841], [5.995, 3.833, 6.618], [8.076, 2.392, 7.076], [6.248, 0.558, 9.292], [4.455, 9.059, 12.046], [9.087, 5.544, 5.952], [8.945, 1.487, 10.493], [3.85, 4.76, 8.318], [0.756, 8.566, 11.643], [1.368, 6.104, 12.306], [5.228, 6.996, 10.355], [0.366, 7.017, 11.38], [6.465, 2.39, 7.1], [8.133, 2.616, 11.371], [0.373, 6.599, 9.76], [7.887, 6.57, 11.829], [9.844, 9.784, 23.278], [9.792, 1.437, 20.416], [4.664, 0.502, 24.899], [8.156, 1.763, 26.478], [6.422, 1.842, 23.0], [1.497, 6.624, 22.87], [6.513, 3.332, 21.517], [6.402, 2.914, 26.907], [9.927, 7.764, 19.426], [6.33, 6.656, 20.304], [9.902, 4.349, 25.376], [9.891, 0.091, 18.241], [4.663, 5.751, 24.894], [9.909, 0.473, 26.852], [1.153, 0.507, 24.895], [4.658, 7.011, 26.476], [9.787, 4.396, 23.242], [5.816, 2.688, 19.305], [9.912, 8.164, 26.905], [8.159, 8.479, 25.092], [4.661, 8.478, 25.087], [6.518, 9.632, 23.245], [1.962, 7.628, 14.893], [4.657, 1.764, 26.478], [4.537, 3.206, 22.039], [4.876, 8.78, 22.263], [2.607, 2.924, 18.183], [8.278, 5.809, 22.753], [7.88, 8.561, 15.672], [1.154, 1.764, 26.477], [9.842, 7.079, 22.818], [1.153, 3.231, 25.086], [1.155, 7.014, 26.472], [4.688, 0.153, 21.506], [5.238, 8.244, 20.411], [4.569, 5.328, 22.671], [6.413, 0.473, 26.85], [4.656, 3.225, 25.084], [2.905, 5.722, 26.838], [9.909, 9.601, 25.379], [8.152, 5.757, 24.895], [2.904, 4.344, 25.373], [8.153, 3.23, 25.088], [1.148, 5.754, 24.892], [5.876, 9.273, 14.749], [2.283, 1.891, 22.627], [7.973, 6.774, 18.747], [9.916, 8.673, 21.471], [3.108, 9.895, 23.318], [2.906, 8.161, 26.904], [1.146, 5.378, 21.477], [4.329, 1.389, 22.902], [6.485, 4.514, 23.267], [6.407, 5.722, 26.851], [6.261, 6.902, 22.396], [6.406, 8.163, 26.909], [1.254, 0.13, 22.709], [6.412, 9.597, 25.381], [8.164, 0.506, 24.897], [0.928, 3.508, 22.239], [7.989, 0.586, 22.736], [6.405, 4.348, 25.378], [10.088, 1.672, 22.467], [9.904, 2.915, 26.905], [2.906, 0.472, 26.846], [8.158, 7.011, 26.48], [2.905, 2.913, 26.903], [7.766, 4.904, 21.054], [1.331, 8.48, 22.08], [1.158, 8.481, 25.082], [9.903, 5.723, 26.848], [2.909, 9.597, 25.378], [8.276, 7.413, 20.82], [0.739, 8.983, 17.263], [2.906, 3.313, 15.41], [9.81, 2.837, 17.113], [5.614, 4.092, 17.476], [0.069, 9.762, 17.768], [8.772, 7.28, 19.564], [1.383, 5.766, 17.957], [2.72, 4.627, 23.307], [7.817, 1.221, 14.298], [3.041, 4.445, 15.614], [5.179, 5.124, 20.71], [5.294, 6.799, 18.122], [7.962, 2.039, 21.008], [2.42, 6.172, 18.271], [6.186, 6.042, 15.184], [2.748, 1.777, 18.303], [6.903, 5.136, 15.245], [7.619, 4.226, 15.317], [0.349, 5.359, 17.628], [9.262, 2.724, 18.137], [4.09, 8.558, 17.22], [0.542, 2.921, 20.4], [10.341, 2.896, 16.092], [6.878, 8.901, 15.194], [4.67, 7.684, 17.683], [0.587, 10.42, 20.781], [6.675, 1.522, 16.292], [3.543, 7.101, 22.612], [2.783, 2.173, 15.229], [7.235, 1.386, 15.283], [5.708, 3.393, 18.381], [2.892, 0.634, 18.402], [8.544, 10.12, 21.062], [1.626, 8.707, 14.634], [1.288, 9.789, 14.387]]}, "structure_after_r2SCAN": {"cell_angstrom": [10.5, 10.5, 32.0], "elements": "O O Si O O O O Si Si O O Si O O O Si O O Si Si Si O O Si O O O Si O O Si Si O O O O O Si Si O O O Si Si O O Si O O Si O O O O O O O O O Si O Si Si O O O O Si Si O O Si O Hf O Hf O Hf Hf O O Hf Hf O O O O Hf O O O O O O O Hf O Hf O Hf O Hf O O Hf O O Hf O O O Hf O Hf O O O O O Hf O O O Hf O O O O Hf Hf O Hf Hf Hf O O O Hf O O O O O Hf O O C C O C C C O O O O O O O O C C O O O O O O C C O O O O C C O O C O", "tags": "011101000101001110010010000011001100010010101110111010100001101011110111112211121121222211222112111112122111222222221111121112121221121222211222111111111111111111111111111111111111", "positions_angstrom": [[2.293, 9.936, 7.067], [7.753, 0.511, 9.939], [5.1, 7.566, 11.901], [2.982, 5.441, 10.539], [10.026, 10.475, 7.272], [9.415, 6.922, 12.13], [7.614, 9.796, 5.963], [3.198, 8.731, 6.473], [0.568, 2.601, 8.54], [3.997, 1.333, 12.474], [9.346, 1.275, 5.175], [3.962, 0.015, 11.493], [1.461, 1.271, 8.548], [9.196, 4.045, 5.307], [5.71, 3.226, 12.243], [6.374, 6.069, 9.644], [6.649, 7.46, 12.484], [6.15, 9.936, 8.119], [1.002, 10.329, 7.966], [7.016, 3.794, 11.48], [3.392, 6.002, 7.349], [3.493, 7.612, 7.625], [7.648, 5.024, 12.335], [0.441, 7.893, 5.672], [5.853, 1.203, 6.157], [0.282, 7.858, 7.314], [1.754, 5.787, 7.415], [6.083, 5.442, 6.614], [7.762, 6.68, 10.222], [5.042, 0.312, 10.318], [0.398, 6.431, 8.124], [9.341, 2.633, 6.096], [6.428, 4.496, 10.111], [3.747, 2.965, 10.397], [2.081, 8.043, 5.4], [0.166, 2.857, 6.998], [4.703, 9.292, 5.991], [3.018, 4.16, 9.58], [6.062, 10.117, 6.502], [10.09, 9.16, 5.091], [3.211, 4.029, 12.724], [6.029, 2.026, 8.618], [2.888, 5.543, 12.145], [9.2, 10.286, 5.867], [0.789, 9.458, 9.298], [1.502, 3.746, 9.18], [0.875, 9.954, 10.831], [9.614, 5.577, 7.529], [10.145, 0.528, 11.14], [4.147, 2.88, 11.987], [9.717, 2.395, 9.397], [6.267, 6.156, 8.057], [4.042, 6.57, 12.648], [4.55, 5.86, 6.148], [2.396, 10.465, 11.084], [10.116, 6.56, 5.16], [7.469, 5.895, 5.841], [5.995, 3.833, 6.618], [8.076, 2.392, 7.076], [6.252, 0.558, 9.295], [4.482, 9.069, 12.062], [9.087, 5.544, 5.952], [8.948, 1.483, 10.492], [3.85, 4.76, 8.318], [0.751, 8.56, 11.639], [1.364, 6.091, 12.297], [5.231, 7.002, 10.361], [0.36, 7.01, 11.386], [6.465, 2.39, 7.1], [8.136, 2.619, 11.357], [0.364, 6.592, 9.761], [7.885, 6.562, 11.846], [9.06, 9.01, 23.197], [9.014, 0.702, 20.416], [3.884, -0.283, 24.833], [7.376, 0.979, 26.412], [5.622, 1.08, 22.96], [0.699, 5.858, 22.805], [5.711, 2.577, 21.46], [5.622, 2.13, 26.841], [9.0, 7.265, 19.178], [5.558, 5.856, 20.25], [9.122, 3.564, 25.31], [9.204, -0.358, 18.194], [3.883, 4.967, 24.827], [9.129, -0.312, 26.786], [0.372, -0.278, 24.828], [3.878, 6.226, 26.409], [9.019, 3.623, 23.172], [5.135, 1.932, 19.142], [9.131, 7.38, 26.839], [7.379, 7.695, 25.026], [3.88, 7.694, 25.02], [5.725, 8.859, 23.176], [1.939, 7.779, 14.736], [3.876, 0.979, 26.412], [3.742, 2.413, 21.961], [4.089, 7.985, 22.168], [2.177, 2.908, 18.547], [7.521, 5.016, 22.697], [7.743, 8.156, 15.528], [0.373, 0.98, 26.411], [9.041, 6.314, 22.706], [0.372, 2.446, 25.019], [0.375, 6.23, 26.406], [3.938, -0.629, 21.421], [4.41, 7.413, 20.316], [3.774, 4.544, 22.615], [5.632, -0.311, 26.784], [3.875, 2.441, 25.017], [2.125, 4.937, 26.771], [9.128, 8.816, 25.312], [7.371, 4.972, 24.828], [2.124, 3.56, 25.307], [7.373, 2.445, 25.021], [0.367, 4.97, 24.826], [5.515, 8.671, 15.109], [1.52, 1.09, 22.559], [7.06, 6.194, 18.576], [9.13, 7.931, 21.376], [2.342, 9.101, 23.241], [2.126, 7.377, 26.837], [0.359, 4.613, 21.41], [3.562, 0.587, 22.839], [5.707, 3.746, 23.191], [5.626, 4.937, 26.785], [5.489, 6.145, 22.317], [5.626, 7.379, 26.842], [0.484, -0.662, 22.649], [5.631, 8.812, 25.315], [7.384, -0.278, 24.83], [0.187, 2.726, 22.194], [7.173, -0.183, 22.689], [5.624, 3.564, 25.311], [9.346, 0.921, 22.425], [9.123, 2.131, 26.839], [2.126, -0.312, 26.779], [7.377, 6.227, 26.413], [2.125, 2.128, 26.837], [6.978, 4.167, 20.977], [0.545, 7.702, 21.984], [0.378, 7.696, 25.015], [9.122, 4.938, 26.781], [2.129, 8.812, 25.312], [7.496, 6.703, 20.664], [0.272, 8.688, 17.295], [2.217, 3.612, 15.615], [8.99, 2.32, 17.492], [4.967, 2.994, 17.084], [-0.497, 9.393, 17.769], [7.887, 6.707, 19.376], [0.526, 5.324, 18.664], [1.929, 3.837, 23.234], [7.717, 0.789, 13.724], [2.125, 4.761, 15.724], [4.405, 4.329, 20.664], [4.332, 5.799, 18.084], [7.183, 1.302, 21.003], [1.426, 6.012, 18.925], [5.889, 5.63, 15.288], [1.897, 1.78, 18.567], [6.683, 4.798, 15.443], [7.469, 3.954, 15.583], [-0.371, 4.652, 18.35], [8.232, 2.246, 18.379], [3.331, 7.78, 17.395], [-0.172, 2.144, 20.343], [9.734, 2.34, 16.607], [6.624, 8.399, 15.318], [3.816, 6.804, 17.761], [-0.207, 9.658, 20.721], [7.027, 0.887, 15.94], [2.752, 6.31, 22.538], [2.308, 2.463, 15.501], [7.373, 0.851, 14.829], [5.048, 2.479, 18.115], [1.663, 0.642, 18.543], [7.761, 9.394, 21.005], [1.732, 8.899, 14.519], [1.524, 10.023, 14.299]]}, "run_times": ["melt and quench of 2 cells with the learned potential PET-MAD, 64 runs (180 atoms): 2,877 to 6,051 s each on 4 vCPUs (AMD EPYC, Intel Xeon).", "r²SCAN relaxation, 117 runs (180 atoms): 285 to 1,718 s each on 16 vCPUs (AMD EPYC, Intel Xeon).", "HSE06 single point, 3 runs (180 atoms): 545 to 676 s each on 16 vCPUs (AMD EPYC).", "r²SCAN relaxation, 4 runs (180 atoms): 902 to 1,943 s each on 16 vCPUs (AMD EPYC, Intel Xeon)."]}